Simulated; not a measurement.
{"property": "migration barrier of a dopant or an impurity", "host": "ZnTe", "host_structure": "zinc-blende", "guest": "Mg", "defect": "interstitial Mg", "charge": 2, "unpaired_electrons": 0, "choice_of_charge": "Only this charge was tried. It needn't be the stable one at a given Fermi level.", "definition": "The highest point of the lowest path that was found on which the guest can travel without end in at least one direction, counted from the defect's lowest form (a form is a relaxed local minimum), at a fixed charge and spin. As for diffusion in equilibrium, the path needn't pass through that form, though a guest that starts there has to get out of it first. The guest may take a host atom's site while that atom stays beside it (within 3.3 Å for the lowest form, unless the path has a lower one, and about 4.7 Å on the way, or 0.3 Å more in the larger cell). It leaves out the energy to form the defect, and any trapping at others.", "method": "Plane-wave PAW DFT in our DFT code, on the host's r²SCAN lattice, with the supercell fixed and all atoms free. Forms were relaxed from many starts and joined by climbing-image elastic bands, in r²SCAN at 420 eV, in 64 sites with 2×2×2 k-points. The search then went on from its low forms and hops in 128 sites with one mean-value k-point. In all it took 49 relaxations and 15 bands in r²SCAN. r²SCAN's barrier is from single points on the deciding structures, at 520 eV with 2×2×2 k-points. HSE06's adds to each of those the change from r²SCAN to HSE06 in the 64-site cell, where both relaxed the forms and the bands. HSE06 had no search of its own. The barrier has no spin polarisation. Single points at 420 eV, with the searches' k-points, then tested the lowest form and the highest saddle against r²SCAN's triplet and, if that lay under 2.5 eV above, against a start with opposite spins. Warnings about magnetism can come from those. A charged cell has a uniform background, and no correction, which would nearly cancel in a barrier. There is no zero-point, thermal, spin–orbit or added dispersion term.", "known_errors": "Against measured barriers of interstitials, r²SCAN missed 13 in covalent semiconductors, mostly silicon, by 0.11 eV on average (at worst 0.75 too low); 5 of H, Li and He in TiO₂, SnO₂ and In₂O₃ by 0.42 eV on average (at worst 1.15 too low); and 10 loosely measured ones, most in nitrides, by 0.43 eV on average (at worst 1.15 too low). HSE06 did about as well. None was of a halogen or in HfO₂, ZrO₂ or Al₂O₃, and a measured barrier can include trapping or be along a harder direction. The search can miss a lower form or path. A second one, with other random starts and twice the effort, moved 3 of 97 barriers by over 0.1 eV. VASP, on the same structures, came within 0.02 eV of 18 r²SCAN barriers of closed-shell defects in hosts with a gap, on average, and 0.11 at worst.", "migration_barrier_eV": {"r2SCAN": 0.61, "HSE06": 0.63}, "r2SCAN_barrier_is_for_travel": "in all three dimensions", "directions": {"about": "These are r²SCAN's as relaxed, and those by extent count from form A. Directions and planes are in the conventional cell, and stand for their equivalents, which together may span more dimensions than one path does. All but the lowest had a lighter search, and so are upper bounds.", "r2SCAN_barriers_by_extent_of_travel_eV": {"in all three dimensions": 0.62}}, "path": {"about": "Structures and energies here are r²SCAN's as relaxed, before the final single points, and energies count from form A. A letter stands for all of a form's copies by symmetry, and a hop may be taken either way. Up to five of the lowest forms are listed, with those on the path. Other atoms than those named may lie well off their sites.", "forms": {"A": {"r2SCAN_energy_eV": 0.0, "is": "Mg between the sites. Nearest to the guest are 4 Zn at 2.84 to 2.85 Å and 6 Te at 3.05 Å."}, "B": {"r2SCAN_energy_eV": 0.03, "is": "Mg between the sites. Nearest to the guest are 4 Te at 2.73 to 2.74 Å and 6 Zn at 3.17 to 3.19 Å."}}, "hops": [{"hop": 1, "between": ["A", "B"], "largest_moves": "Mg by 2.6 Å", "r2SCAN_energies_along_it_eV": [0.0, 0.15, 0.45, 0.62, 0.45, 0.14, 0.04], "is_the_highest": true}], "a_sequence_of_hops_that_repeats": [1, 1], "at_the_highest_saddle": "Nearest to the guest are 3 Te at 2.67 Å and 3 Zn at 2.81 to 2.82 Å."}, "r2SCAN_as_relaxed_by_sites_in_the_supercell_eV": {"64": 0.62, "128": 0.61, "64, for the larger cell's form and saddle": 0.62}, "structures": {"about": "The cells are the host's r²SCAN ones. The atoms are those within 4.5 Å of the guest, in Å from it, as r²SCAN relaxed them. The saddle needn't lie beside the lowest form.", "space_group": "F-43m (216)", "conventional_cell_ang": [[6.114, 0.0, 0.0], [0.0, 6.114, 0.0], [0.0, 0.0, 6.114]], "supercell_ang": [[0.0, 12.227, 12.227], [12.227, 0.0, 12.227], [12.227, 12.227, 0.0]], "lowest_form": ["Mg 0.00 0.00 0.00", "Zn -1.64 -1.64 -1.64", "Zn -1.64 1.64 1.64", "Zn 1.65 -1.64 1.64", "Zn 1.64 1.64 -1.64", "Te 3.05 0.00 0.00", "Te 0.00 -3.05 0.00", "Te -0.01 0.00 3.05", "Te 0.00 3.05 0.00", "Te -0.01 0.00 -3.05", "Te -3.05 0.00 0.00"], "highest_saddle": ["Mg 0.00 0.00 0.00", "Te 2.36 -0.87 -0.87", "Te -0.88 2.36 -0.88", "Te -0.88 -0.88 2.36", "Zn -2.57 0.79 0.79", "Zn 0.80 -2.58 0.79", "Zn 0.80 0.79 -2.58", "Te 2.21 2.21 2.21", "Zn 0.74 3.84 0.73", "Zn 0.74 0.73 3.84", "Zn 3.84 0.73 0.74", "Zn -2.33 -2.34 -2.34", "Te -0.81 -0.81 -3.88", "Te -0.81 -3.88 -0.81", "Te -3.88 -0.81 -0.81"]}, "warnings_in_any_run_including_those_set_aside": {"cutoff_below_recommended": "The cutoff of 420 eV is below the recommended 500 eV.", "neb_end_point": "The first end point is at least 0.042 eV higher than another geometry on the same side of the energy maximum, so the barrier from this end point is underestimated.", "lost_moment": "An atom or the cell lost its initial magnetic moment."}, "run_times": ["a first look at one charge, with several r²SCAN relaxations side by side, in our DFT code (65 atoms): 734 s on 16 vCPUs (AMD EPYC).", "a stretch of the search, which is many r²SCAN relaxations and elastic bands, in our DFT code, 2 runs (65 to 129 atoms): 1,563 to 6,497 s each on 16 vCPUs (AMD EPYC).", "r²SCAN single point, in our DFT code, 2 runs (65 atoms): 92 to 128 s each on 16 vCPUs (AMD EPYC).", "r²SCAN single point, at the higher cutoff and on the finer mesh, in our DFT code, 3 runs (129 atoms): 220 to 264 s each on 16 vCPUs (AMD EPYC).", "relaxations in r²SCAN and then in HSE06, in our DFT code, 2 runs (65 atoms): 385 to 410 s each on 16 vCPUs (AMD EPYC).", "elastic bands in r²SCAN and then in HSE06, with their ends' relaxations, in our DFT code (65 atoms): 695 s on 32 vCPUs (AMD EPYC).", "HSE06 single point, in our DFT code (65 atoms): 320 s on 16 vCPUs (AMD EPYC).", "r²SCAN single points that test a closed shell against spin-polarised states, in our DFT code (129 atoms): 560 s on 16 vCPUs (AMD EPYC).", "r²SCAN and HSE06 single points that test a closed shell against spin-polarised states, in our DFT code, 2 runs (65 atoms): 2,332 to 2,674 s each on 16 vCPUs (AMD EPYC)."]}